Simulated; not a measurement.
{"formula": "CaAl2", "space_group": "Fd-3m", "property": "Bader charges", "method": {"name": "r²SCAN, with Bader's analysis of the density", "program": "our DFT code", "known_error": "In our tests on over 100 crystals, our DFT code's and VASP's mean charges of an element differed by 0.01 e in the median, and by about 0.3 e at most, in perchlorates, where our DFT code's match a calculation with all the electrons."}, "notes": ["A Bader charge is not an oxidation state: in a salt it's usually smaller, and in an alloy it also counts how the atoms share the space.", "Our own script averages the atoms' charges, and gives any maximum of the density on a bond between two like atoms of a non-metal or metalloid to those atoms.", "Electrons between the atoms, as in an electride, count as an atom's unless the density has a maximum there."], "caution": "The crystal's structure or ground state is in some doubt; see the notes after the results.", "structure": {"origin_choice": 2, "cell": {"a": 7.983}, "sites": [["Ca", "8a", 0.125, 0.125, 0.125], ["Al", "16d", 0.5, 0.5, 0.5]], "relaxed_in": "r²SCAN", "starting_structure": "a measured one from the Crystallography Open Database"}, "values": {"mean_charges_e": {"Ca": 1.27, "Al": -0.63}, "mean_basin_volumes_Å3": {"Ca": 14.6, "Al": 24.5}}, "ground_state": {"method": "r²SCAN", "program": "our DFT code", "energy_above_hull_meV_per_atom": 0, "magnetic_order": "none"}, "notes_on_the_results": {"notes": ["The remaining notes are on the crystal's structure and ground state.", "Learned potentials relaxed some other structures of this formula and put them higher, and DFT didn't calculate them, so one may still be lower."]}, "run_times": {"this_property": ["Our DFT code, r²SCAN single point with Bader charges (6 atoms, 9×9×9 k-mesh): 3 s on 4 vCPUs (AMD EPYC)."]}}